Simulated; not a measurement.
{"property": "adsorption energy", "adsorbate": "Htfac", "adsorbate_name": "trifluoroacetylacetone (enol)", "adsorbate_formula": "C5H5F3O2", "surface": "Ir(111), with a quarter layer of O in fcc hollows (2×2)", "series": ["Adsorption of the β-diketones on Ir(111), with a quarter layer of O in fcc hollows (2×2), changing the end groups"], "definition": "The energy of the slab with one adsorbate, less those of the relaxed clean slab and the free adsorbate, so that a negative one means binding. It has no zero-point, thermal or spin–orbit term.", "method": "Plane-wave PAW DFT, with a dipole correction and Gaussian smearing of 0.2 eV, extrapolated to none. r²SCAN+rVV10 relaxed the slabs at a cutoff of 570 eV with a shifted 2×2 mesh, and their energies are single points with a shifted 3×3 mesh. rev-vdW-DF2 and vdW-DF2 each relaxed the lowest structure and its references again, with no search of its own (so a looser form may be lower in it) and with the slab scaled to its own lattice, at 510 eV (570 for vdW-DF2). The free adsorbate is in a box, at Γ with 0.01 eV of smearing, relaxed from a conformer that the learned potential OrbMol chose. The DFT code's cutoffs are the middle of a smooth edge, and its single points have its search for lower electronic states. The slab's runs have no spin.", "slab": "The slab was cut from the bulk crystal, with 4 atomic layers. The lowest 2 are held at the bulk's places. Its cell has 64 Ir and 4 O, and one adsorbate on one side, which is 0.98 per nm².", "search": "The learned potential PET-MAD with D3 and another learned potential proposed poses from 240 starts and 48 further moves. DFT took a few steps in 8 trials, and went on to relax 3. The search was for the whole molecule, and didn't look for its reactions, whose products may lie much lower. Starts were put in contact, so a barrier may lie between the gas and a structure here.", "known_errors": "This sort of face wasn't checked against measurements. On others r²SCAN+rVV10 mostly bound small adsorbates too strongly, with mean errors of 23% for atoms, radicals and CO on bare metals, 31% for other molecules there and 41% on bare conducting compounds. Against the RPA on its own structures, on Cu, Ru, Mo and TiN, r²SCAN+rVV10 bound molecules more strongly by 0.42 eV on average (44%, in 38 cases), and atoms and radicals by 0.45 eV (12%, in 17). rev-vdW-DF2 did so by 21% and 13%. In 70 random cases, two searches that were at least as thorough as this one differed by over 0.05 eV in five (by up to 1.2 eV, or about 50%), and in a sixth only one of them found a minimum with the molecule whole. So a lower structure is missed in a few per cent or more. In 25 cases, 1.3 to 2 times the area moved the energy by 0.02 eV on average (1%), and 0.19 at most. On ten metallic faces two more held layers moved CO's and O's energies by 0.06 eV on average (2%), and by 0.13 at most. ", "adsorption_energy_eV": {"r²SCAN+rVV10": -2.05, "rev-vdW-DF2": -1.57}, "in_r²SCAN+rVV10": {"geometry": {"about": "A bond here is a distance within 0.4 Å of the sum of two covalent radii, or 0.3 Å with H.", "binding": "1 of its C is bonded to 1 O of the surface; 1 of its C is bonded to 1 Ir of the surface; 2 of its O are each bonded to 1 Ir of the surface. Within the slab 2 Ir–O bonds opened.", "bonds_to_the_surface": {"adsorbate C (which had bonds to 2 C and 1 O) to surface O (which had bonds to 3 Ir)": {"ang": [1.32], "bond_index_ICOBI": [1.15]}, "adsorbate C (which had bonds to 2 C and 1 H) to surface Ir (which had 1 O among its neighbours)": {"ang": [2.13], "bond_index_ICOBI": [0.53]}, "adsorbate O (which had bonds to 1 C and 1 H) to surface Ir (which had 1 O among its neighbours)": {"ang": [2.16], "bond_index_ICOBI": [0.26]}, "adsorbate O (which had bonds to 1 C) to surface Ir": {"ang": [2.17], "bond_index_ICOBI": [0.27]}}, "height_of_its_lowest_O_over_the_outermost_O_ang": 0.66, "its_most_changed_bonds_free_and_adsorbed_ang": {"C–O": [[1.307, 1.498], [1.247, 1.268]], "C–C": [[1.361, 1.547], [1.515, 1.553], [1.441, 1.474], [1.497, 1.487]], "O–H": [[1.032, 0.977]]}, "largest_move_in_the_slab_but_for_H_ang": {"O": 1.55}, "shortest_distance_to_its_periodic_images_ang": 5.2}, "parts_of_the_energy_eV": {"straining_the_slab": 2.3, "straining_the_adsorbate": 4.11, "between_its_periodic_images_without_the_slab": -0.02, "joining_the_two_in_those_shapes": -8.44}, "rVV10's_term_within_the_whole_eV": -0.8, "bader_charges_e": {"net_on_the_adsorbate's_atoms": 0.38, "at_its_closest_bonds_before_and_after": {"adsorbate C (which had bonds to 2 C and 1 O)": [0.7, 1.14], "surface O (which had bonds to 3 Ir)": [-0.83, -1.1], "adsorbate C (which had bonds to 2 C and 1 H)": [-0.02, -0.14], "adsorbate O (which had bonds to 1 C and 1 H)": [-1.17, -1.04]}}, "dipole_of_the_free_adsorbate_debye": 3.36, "work_function_clean_and_covered_eV": [5.76, 5.19], "d_band_centre_of_the_clean_site_from_the_fermi_level_eV": {"Ir": -2.51}, "other_relaxed_structures": [{"binding": "2 of its C are each bonded to 1 Ir of the surface; 1 of its O is bonded to 1 Ir of the surface. Within the adsorbate 1 O–H bond opened and 1 O–H bond formed.", "closest_bonds": ["adsorbate C (which had bonds to 2 C and 1 O) to surface Ir (which had 1 O among its neighbours), 2.13 Å", "adsorbate O (which had bonds to 1 C and 1 H) to surface Ir (which had 1 O among its neighbours), 2.06 Å"], "energy_from_the_same_zero_eV": -1.38}, {"binding": "1 of its O is bonded to 1 Ir of the surface. It donates 1 hydrogen bond.", "closest_bonds": ["adsorbate O (which had bonds to 1 C) to surface Ir, 2.15 Å"], "energy_from_the_same_zero_eV": -1.16}], "structure": {"about": "In Å, from the slab's nearest atom, with z along the outward normal.", "cell_ang": [[10.844, 0.0, 0.0], [-5.422, 9.391, 0.0], [0.0, 0.0, 29.0]], "adsorbate": ["C -2.23 3.98 1.50", "C -1.22 3.49 0.52", "O -0.32 4.29 0.13", "C -1.26 2.08 0.10", "C -0.02 1.23 0.49", "O 1.22 1.96 0.08", "C 0.12 1.12 2.03", "F 0.30 2.35 2.57", "F -0.99 0.60 2.57", "F 1.16 0.37 2.38", "H -2.19 5.06 1.59", "H -3.23 3.67 1.17", "H -2.05 3.50 2.46", "H -2.13 1.57 0.53", "H 1.14 2.89 0.37"], "nearest_atoms_of_the_slab": ["O 0.00 0.00 0.00", "Ir -1.45 2.10 -2.02", "Ir 1.34 2.10 -2.07", "Ir -0.06 4.42 -2.02", "O -2.76 6.03 -0.77", "Ir -0.07 -0.25 -2.04", "Ir -2.82 4.42 -2.04", "Ir 2.68 4.42 -2.03", "Ir -2.78 -0.25 -2.08", "Ir -4.12 2.12 -2.03", "Ir 2.64 -0.25 -2.09", "Ir 3.99 2.13 -2.02", "Ir -1.37 6.83 -2.01", "O 2.63 6.02 -0.76", "O -5.48 1.30 -0.76", "Ir 1.24 6.83 -2.00"]}}, "as_the_other_functionals_relaxed_it": {"rev-vdW-DF2": {"lattice_longer_by_percent": 0.6, "bond_from_its_C_to_O_ang": 1.33}, "vdW-DF2": {"lattice_longer_by_percent": 4.0, "bond_from_its_C_to_O_ang": 1.33}}, "orbital_levels_from_the_vacuum_eV": {"about": "An empty level within 1.2 eV of the vacuum is left out.", "r²SCAN+rVV10": {"free_adsorbate": {"highest_filled": -6.91, "lowest_empty": -2.94}}}, "runs_below": "They are those on the slab with its adsorbate, and any that ran out of memory. The references' had like inputs, and are left out with their warnings. The first steps were stopped after six on purpose, which the DFT code can call a failure.", "run_times": ["relaxations with a learned potential, and not DFT (83 atoms): 42 s on one shared H100.", "search for poses with the learned potential PET-MAD-S 1.6.0 and D3 (83 atoms): 1,098 s on 16 vCPUs (Intel Xeon).", "r²SCAN+rVV10 first steps from several poses in the DFT code, 2 runs (83 atoms): 962 to 992 s each on 8 vCPUs (AMD EPYC).", "r²SCAN+rVV10 relaxation, 3 runs (83 atoms): 412 to 839 s each on 8 vCPUs (AMD EPYC, Intel Xeon).", "r²SCAN+rVV10 single point, 3 runs (83 atoms): 476 to 1,235 s each on 8 vCPUs (AMD EPYC, Intel Xeon).", "rev-vdW-DF2 relaxation (83 atoms): 254 s on 8 vCPUs (AMD EPYC).", "rev-vdW-DF2 single point (83 atoms): 134 s on 8 vCPUs (AMD EPYC).", "vdW-DF2 relaxation (83 atoms): 469 s on 8 vCPUs (AMD EPYC).", "vdW-DF2 single point (83 atoms): 72 s on 16 vCPUs (AMD EPYC)."]}